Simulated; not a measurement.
{"formula": "Zr6RhAu", "space_group": "Pm-3", "property": "orbital make-up of the electronic states", "method": {"name": "r²SCAN, with Löwdin's projections of the states", "program": "our DFT code", "known_error": "In our tests on 61 crystals, our DFT code and VASP agreed within 0.05 eV on a centre and 1 point on a share nine times in ten, but another choice of orbitals often changes a share by 10 to 60% of itself, and typically moves a centre by 0.1 eV, or by 0.3 for an early metal's d and 0.7 for a metal's p."}, "notes": ["Our DFT code projects the states on free atoms' orbitals, made orthogonal by Löwdin's method, and our own script averages over energy, so counts and shares are approximate.", "A shell's centre is the mean energy of the middle 80% of its filled states, over all its element's atoms, and its marks are the means around their 10% and 90% points. Its count includes its share of the bonds, so a formally empty shell has one too.", "Energies are from the Fermi level, and states are counted down to −12 eV, or −17 for Zr 4d. A shell may have gaps between its marks, so its centre is a mean and needn't be a level. Weight in a distant band can pull a mark far out, and the centre too.", "Densities of states are of both spins, and are converged to about 5%, except beside narrow peaks and in dips. Those at the Fermi level are averaged over about 0.1 eV, so beside a steep edge they take in its tail.", "The rest of the states lies in shells that aren't named, such as most elements' outer s, or in no orbital, as between the atoms. Most metals' empty p shells aren't projected on, so their neighbours' counts and shares take in part of that weight.", "These states are calculated without spin–orbit coupling, which would split Au 5d."], "values": {"filled_shells": {"Zr 4d": {"electrons_per_atom": 3.1, "centre_eV": -1.38, "lower_mark_eV": -3.8, "upper_mark_eV": -0.3}, "Rh 4d": {"electrons_per_atom": 8.3, "centre_eV": -2.46, "lower_mark_eV": -3.1, "upper_mark_eV": -1.0}, "Au 5d": {"electrons_per_atom": 9.4, "centre_eV": -5.2, "lower_mark_eV": -5.4, "upper_mark_eV": -4.6}}, "states_at_the_fermi_level_per_eV_per_atom": 1.26, "mean_states_per_eV_per_atom_in_ranges_from_the_fermi_level": {"−1.5 to 0 eV": 1.28, "−0.3 to 0 eV": 1.16, "0 to 0.3 eV": 1.02, "0 to 1.5 eV": 0.95}, "shares_at_the_fermi_level_percent": {"Zr 4d": 79, "Rh 4d": 5, "Au 5d": 1, "the rest": 14}, "states_at_the_fermi_level_per_eV_per_atom_of_its_element": {"Zr 4d": 1.34, "Rh 4d": 0.52, "Au 5d": 0.12}}, "structure": {"cell": {"a": 5.467}, "sites": [["Zr", "6f", 0.2472, 0, 0.5], ["Rh", "1a", 0, 0, 0], ["Au", "1b", 0.5, 0.5, 0.5]], "relaxed_in": "r²SCAN", "starting_structure": "a calculated one from the Alexandria database"}, "ground_state": {"method": "r²SCAN", "program": "our DFT code", "energy_above_hull_meV_per_atom": 66, "magnetic_order": "none"}, "notes_on_the_results": {"notes": ["Within 1.5 eV of the Fermi level the density of states, per eV and atom and averaged over about 0.1 eV, is highest (1.81) at +1.20 eV. Within 1.5 eV of the Fermi level it is lowest (0.43) at the lower end of that range."]}, "run_times": {"this_property": ["Our DFT code, r²SCAN single point with density of states (8 atoms, 7×7×7 k-mesh, 12×12×12 k-mesh for the density of states): 42 s on 4 vCPUs (Intel Xeon)."]}}